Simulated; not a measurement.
{"formula": "SrCaMg2In4", "space_group": "R-3m", "property": "orbital make-up of the electronic states", "method": {"name": "r²SCAN, with Löwdin's projections of the states", "program": "our DFT code", "known_error": "In our tests on 61 crystals, our DFT code and VASP agreed within 0.05 eV on a centre and 1 point on a share nine times in ten, but another choice of orbitals often changes a share by 10 to 60% of itself, and typically moves a centre by 0.1 eV, or by 0.3 for an early metal's d and 0.7 for a metal's p."}, "notes": ["Our DFT code projects the states on free atoms' orbitals, made orthogonal by Löwdin's method, and our own script averages over energy, so counts and shares are approximate.", "A shell's centre is the mean energy of the middle 80% of its filled states, over all its element's atoms, and its marks are the means around their 10% and 90% points. Its count includes its share of the bonds, so a formally empty shell has one too.", "Energies are from the Fermi level, and states are counted down to −17 eV. A shell may have gaps between its marks, so its centre is a mean and needn't be a level. Weight in a distant band can pull a mark far out, and the centre too.", "Densities of states are of both spins, and are converged to about 5%, except beside narrow peaks and in dips. Those at the Fermi level are averaged over about 0.1 eV, so beside a steep edge they take in its tail.", "The rest of the states lies in shells that aren't named, such as most elements' outer s, or in no orbital, as between the atoms. Most metals' empty p shells aren't projected on, so their neighbours' counts and shares take in part of that weight.", "The empty d shells of Sr and Ca are projected on for the shares, and not for the counts.", "The d shells of Sr and Ca are wide enough to take in part of the neighbours' states, so their weight at the Fermi level can be too high.", "These states are calculated without spin–orbit coupling, which would split In 5p."], "caution": "The crystal's structure or ground state is in some doubt; see the notes after the results.", "values": {"filled_shells": {"In 5s": {"electrons_per_atom": 1.5, "centre_eV": -5.31, "lower_mark_eV": -7.6, "upper_mark_eV": -1.7}, "In 5p": {"electrons_per_atom": 2.8, "centre_eV": -2.1, "lower_mark_eV": -5.6, "upper_mark_eV": -0.5}}, "states_at_the_fermi_level_per_eV_per_atom": 0.33, "mean_states_per_eV_per_atom_in_ranges_from_the_fermi_level": {"−1.5 to 0 eV": 0.48, "−0.3 to 0 eV": 0.33, "0 to 0.3 eV": 0.34, "0 to 1.5 eV": 0.47}, "shares_at_the_fermi_level_percent": {"In 5p": 51, "Sr 4d": 17, "Ca 3d": 14, "In 5s": 7, "the rest": 10}, "states_at_the_fermi_level_per_eV_per_atom_of_its_element": {"Sr 4d": 0.46, "Ca 3d": 0.39, "In 5s": 0.049, "In 5p": 0.34}}, "structure": {"cell": {"a": 4.917, "c": 32.425}, "sites": [["Sr", "3a", 0, 0, 0], ["Ca", "3b", 0, 0, 0.5], ["Mg", "6c", 0, 0, 0.2394], ["In", "6c", 0, 0, 0.1169], ["In", "6c", 0, 0, 0.3962]], "relaxed_in": "r²SCAN", "starting_structure": "a calculated one from the Alexandria database"}, "ground_state": {"method": "r²SCAN", "program": "our DFT code", "energy_above_hull_meV_per_atom": 87, "magnetic_order": "none"}, "notes_on_the_results": {"notes": ["Within 1.5 eV of the Fermi level the density of states, per eV and atom and averaged over about 0.1 eV, is highest (0.72) at +0.95 eV. Within 1.5 eV of the Fermi level it is lowest (0.31) at +0.30 eV.", "The remaining notes are on the crystal's structure and ground state.", "The crystal's relaxation moved far from the starting structure."]}, "run_times": {"this_property": ["Our DFT code, r²SCAN single point with density of states, 2 runs (8 atoms, 9×9×9 k-mesh, 16×16×16 k-mesh for the density of states): 36 to 43 s each on 16 vCPUs (AMD EPYC).", "Of these, the runs added for the analysis of the shells (methods run: r²SCAN) used 11 vCPU-minutes.", "Of these, the runs added for the analysis of the Fermi level (methods run: r²SCAN) used 9.6 vCPU-minutes.", "A calculation may also rest on runs that weren't added for it."]}}